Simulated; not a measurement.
{"material": "monolayer phosphorene on Pb(110)", "family": "contacts to monolayer semiconductors", "design": {"channel": "phosphorene", "contact": "Pb", "face": "(110)"}, "system": "monolayer phosphorene on Pb(110)", "channel": "phosphorene", "contact": "Pb", "contact_structure": "fcc", "contact_face": "(110)", "method": "One unstrained sheet on a slab of the contact, relaxed in r²SCAN+rVV10 by our DFT code, with 0.1 eV of Gaussian smearing, from a structure that the learned potential PET-MAD had chosen and relaxed. The Fermi level and the electrostatic potential are from r²SCAN+rVV10 single points in our DFT code. The work of separation is from r²SCAN+rVV10 single points on the whole and its two parts, in our DFT code. The free sheet's HSE06 band edges, from our DFT code, with corrections for spin–orbit coupling and the k-mesh from r²SCAN+rVV10 in VASP 6.6.1 (our patched build), are placed by the electrostatic potential at the sheet's innermost atoms. The values are the cells' weighted mean. The sheet can shift the work function even of this contact's underside, so that is taken from a single point on each bare slab, with the contact's atoms left in place, in r²SCAN+rVV10 in our DFT code. The change in the vacuum level is counted from that bare underside too, so it includes any change that the sheet makes by moving the contact's top atoms.", "check_against_measurements": {"summary": "Against published spectra of 18 monolayers on clean conductors (such as those of Bruix et al.), hole barriers were 0.20 eV off (root mean square, and 0.64 at worst), and the change from one channel to another 0.13 eV off, while three monolayer transistors' electron barriers (Xing et al. and Liu et al.) were 0.16 to 0.63 eV under the calculated ones. The change from one contact to another is much less sure: in those spectra it was 0.23 eV off, no better than predicting no change (0.20), and in devices, mostly of thicker flakes that were calculated as one sheet, it was 0.34 eV off against 0.42, a gain that rests on one laboratory's series, with only 5 of 14 large calculated changes measured at half their size or more. One more measured contact gave no result, as its relaxation didn't settle. A later comparison, with one spectrum each of MoSSe, WSSe, PtTe₂, phosphorene, arsenene and PbI₂ (such as that of Sakano et al.), was worse: their hole barriers were 0.38 eV off (0.73 for phosphorene), and a change of channel 0.41 eV, against 0.73 for predicting none. Beyond those, only the dichalcogenides of Mo and W, PtSe₂, InSe and GaSe were compared. The other properties, the metallic compounds and most of the other contacts weren't.", "properties": {"electron barrier": {"bar": "missed, with an error of 0.23 eV in a change of contact in spectra, against 0.20 for predicting no change, though it met the bar in devices and, over all the spectra, for a change of channel", "least_change_taken_as_resolved": "0.45 eV"}, "hole barrier": {"bar": "missed, with an error of 0.23 eV in a change of contact in spectra, against 0.20 for predicting no change, though it met the bar in devices and, over all the spectra, for a change of channel", "least_change_taken_as_resolved": "0.45 eV"}}, "failed": {"a barrier's change between two contacts, against spectra": "an error in a change of 0.23 eV, against a bar of 0.40 and 0.20 for predicting no change, though it beat that against devices"}}, "limits": "This is an ideal, clean and static contact to an undoped sheet, unlike a metal that is evaporated straight onto one. The free sheet's edges are moved rigidly, which leaves out the contact's screening of the gap and the mixing of their states. Barriers read from transistors can be far lower. Only pure Fe, Co and Ni have spin, and no charge density wave is looked for, though a contact's free top layer can relax into one. A thin slab's work function and the change in its vacuum level swing with its thickness, and the sheet can settle differently on each slab. Here the two slabs' changes are 0.08 eV apart (2.0% of the work function).", "definitions": "The electron barrier is the sheet's conduction edge less the Fermi level, and the hole barrier the Fermi level less its valence edge. The spacing is between the two facing planes of atoms. The work of separation parts the two without letting either relax.", "free_sheet": {"structure": "black phosphorus", "lattice_A": [3.287, 4.587], "ionisation_energy_eV": 5.432, "electron_affinity_eV": 3.915}, "values": {"electron_barrier_eV": 0.429, "hole_barrier_eV": 1.089, "work_function_of_slab_underside_eV": 3.874, "vacuum_level_change_on_adding_sheet_eV": 0.599, "rigid_work_of_separation_J_per_m2": 0.491, "spacing_between_outer_planes_A": 2.989}, "cells": [{"contact_thickness": "5 planes", "contact_strains": [-0.0049, -0.018], "area_A2": 135.67, "weight": 0.5, "values": {"electron_barrier_eV": 0.417, "hole_barrier_eV": 1.1, "work_function_of_slab_underside_eV": 3.823, "vacuum_level_change_on_adding_sheet_eV": 0.637, "rigid_work_of_separation_J_per_m2": 0.496, "spacing_between_outer_planes_A": 2.979}, "largest_force_eV_per_A": 0.035, "structure_from_learned_potential": {"cell_A": [[9.86, 0.0, 0.0], [0.0, 13.76, 0.0], [0.0, 0.0, 25.794]], "symbols": ["P", "P", "P", "P", "P", "P", "P", "P", "P", "P", "P", "P", "P", "P", "P", "P", "P", "P", "P", "P", "P", "P", "P", "P", "P", "P", "P", "P", "P", "P", "P", "P", "P", "P", "P", "P", "Pb", "Pb", "Pb", "Pb", "Pb", "Pb", "Pb", "Pb", "Pb", "Pb", "Pb", "Pb", "Pb", "Pb", "Pb", "Pb", "Pb", "Pb", "Pb", "Pb", "Pb", "Pb", "Pb", "Pb", "Pb", "Pb", "Pb", "Pb", "Pb", "Pb", "Pb", "Pb", "Pb", "Pb", "Pb", "Pb", "Pb", "Pb", "Pb", "Pb"], "positions_A": [[0.793, 2.16, 18.794], [2.425, 3.628, 18.736], [2.422, 4.399, 16.592], [0.781, 5.884, 16.66], [0.786, 6.702, 18.776], [2.425, 8.164, 18.763], [2.422, 8.958, 16.647], [0.774, 10.434, 16.679], [0.784, 11.308, 18.781], [2.424, 12.76, 18.764], [2.423, 13.594, 16.653], [0.789, 15.083, 16.695], [4.055, 2.158, 18.793], [5.716, 3.584, 18.766], [5.713, 4.402, 16.652], [4.064, 5.885, 16.655], [4.062, 6.699, 18.772], [5.723, 8.125, 18.791], [5.72, 8.958, 16.692], [4.07, 10.434, 16.673], [4.062, 11.304, 18.777], [5.714, 12.733, 18.776], [5.706, 13.608, 16.675], [4.056, 15.084, 16.692], [7.355, 2.121, 18.769], [8.992, 3.586, 18.764], [8.992, 4.4, 16.649], [7.353, 5.888, 16.6], [7.355, 6.656, 18.749], [8.985, 8.128, 18.79], [8.985, 8.957, 16.689], [7.353, 10.448, 16.658], [7.355, 11.281, 18.773], [8.99, 12.738, 18.772], [8.998, 13.606, 16.669], [7.352, 15.086, 16.652], [4.972, -0.055, 13.748], [-0.036, -0.051, 13.743], [5.007, 3.442, 13.899], [-0.085, 3.439, 13.902], [4.846, 6.865, 13.912], [0.074, 6.86, 13.908], [4.888, 10.36, 13.748], [0.042, 10.362, 13.747], [7.395, 12.04, 12.135], [2.465, 12.04, 12.135], [7.395, 1.72, 12.135], [2.465, 1.72, 12.135], [7.395, 5.16, 12.135], [2.465, 5.16, 12.135], [7.395, 8.6, 12.135], [2.465, 8.6, 12.135], [0.0, 10.32, 10.354], [4.93, 10.32, 10.354], [0.0, 0.0, 10.354], [4.93, 0.0, 10.354], [0.0, 3.44, 10.354], [4.93, 3.44, 10.354], [0.0, 6.88, 10.354], [4.93, 6.88, 10.354], [2.465, 8.6, 8.537], [7.395, 8.6, 8.537], [2.465, 12.04, 8.537], [7.395, 12.04, 8.537], [2.465, 1.72, 8.537], [7.395, 1.72, 8.537], [2.465, 5.16, 8.537], [7.395, 5.16, 8.537], [4.93, 6.88, 7.0], [0.0, 6.88, 7.0], [4.93, 10.32, 7.0], [0.0, 10.32, 7.0], [4.93, 0.0, 7.0], [0.0, 0.0, 7.0], [4.93, 3.44, 7.0], [0.0, 3.44, 7.0]]}, "structure_after_dft": {"cell_A": [[9.86, 0.0, 0.0], [0.0, 13.76, 0.0], [0.0, 0.0, 25.794]], "symbols": ["P", "P", "P", "P", "P", "P", "P", "P", "P", "P", "P", "P", "P", "P", "P", "P", "P", "P", "P", "P", "P", "P", "P", "P", "P", "P", "P", "P", "P", "P", "P", "P", "P", "P", "P", "P", "Pb", "Pb", "Pb", "Pb", "Pb", "Pb", "Pb", "Pb", "Pb", "Pb", "Pb", "Pb", "Pb", "Pb", "Pb", "Pb", "Pb", "Pb", "Pb", "Pb", "Pb", "Pb", "Pb", "Pb", "Pb", "Pb", "Pb", "Pb", "Pb", "Pb", "Pb", "Pb", "Pb", "Pb", "Pb", "Pb", "Pb", "Pb", "Pb", "Pb"], "positions_A": [[0.79, 2.132, 18.832], [2.426, 3.607, 18.773], [2.426, 4.385, 16.628], [0.784, 5.88, 16.681], [0.788, 6.711, 18.804], [2.426, 8.187, 18.783], [2.426, 9.008, 16.666], [0.777, 10.493, 16.737], [0.787, 11.303, 18.889], [2.426, 12.775, 18.852], [2.425, 13.544, 16.705], [0.786, 15.037, 16.721], [4.061, 2.13, 18.83], [5.718, 3.578, 18.806], [5.714, 4.408, 16.681], [4.066, 5.882, 16.677], [4.062, 6.71, 18.802], [5.72, 8.158, 18.828], [5.716, 9.012, 16.717], [4.074, 10.494, 16.735], [4.064, 11.302, 18.888], [5.718, 12.745, 18.89], [5.706, 13.558, 16.739], [4.065, 15.038, 16.718], [7.356, 2.103, 18.785], [8.992, 3.58, 18.804], [8.997, 4.405, 16.677], [7.356, 5.902, 16.626], [7.355, 6.682, 18.769], [8.99, 8.16, 18.826], [8.995, 9.012, 16.714], [7.355, 10.507, 16.703], [7.356, 11.273, 18.852], [8.994, 12.746, 18.89], [9.005, 13.556, 16.738], [7.356, 15.041, 16.669], [4.949, -0.043, 13.696], [-0.017, -0.035, 13.696], [4.95, 3.456, 13.737], [-0.019, 3.46, 13.733], [4.911, 6.864, 13.742], [0.018, 6.869, 13.745], [4.912, 10.361, 13.694], [0.02, 10.368, 13.694], [7.395, 12.04, 12.135], [2.465, 12.04, 12.135], [7.395, 1.72, 12.135], [2.465, 1.72, 12.135], [7.395, 5.16, 12.135], [2.465, 5.16, 12.135], [7.395, 8.6, 12.135], [2.465, 8.6, 12.135], [0.0, 10.32, 10.286], [4.93, 10.32, 10.286], [0.0, 0.0, 10.286], [4.93, 0.0, 10.286], [0.0, 3.44, 10.286], [4.93, 3.44, 10.286], [0.0, 6.88, 10.286], [4.93, 6.88, 10.286], [2.465, 8.6, 8.516], [7.395, 8.6, 8.516], [2.465, 12.04, 8.516], [7.395, 12.04, 8.516], [2.465, 1.72, 8.516], [7.395, 1.72, 8.516], [2.465, 5.16, 8.516], [7.395, 5.16, 8.516], [4.93, 6.88, 7.007], [0.0, 6.88, 7.007], [4.93, 10.32, 7.007], [0.0, 10.32, 7.007], [4.93, 0.0, 7.007], [0.0, 0.0, 7.007], [4.93, 3.44, 7.007], [0.0, 3.44, 7.007]]}}, {"contact_thickness": "6 planes", "contact_strains": [-0.0049, -0.018], "area_A2": 135.67, "weight": 0.5, "values": {"electron_barrier_eV": 0.44, "hole_barrier_eV": 1.077, "work_function_of_slab_underside_eV": 3.925, "vacuum_level_change_on_adding_sheet_eV": 0.561, "rigid_work_of_separation_J_per_m2": 0.485, "spacing_between_outer_planes_A": 2.999}, "largest_force_eV_per_A": 0.025, "structure_from_learned_potential": {"cell_A": [[9.86, 0.0, 0.0], [0.0, 13.76, 0.0], [0.0, 0.0, 27.687]], "symbols": ["P", "P", "P", "P", "P", "P", "P", "P", "P", "P", "P", "P", "P", "P", "P", "P", "P", "P", "P", "P", "P", "P", "P", "P", "P", "P", "P", "P", "P", "P", "P", "P", "P", "P", "P", "P", "Pb", "Pb", "Pb", "Pb", "Pb", "Pb", "Pb", "Pb", "Pb", "Pb", "Pb", "Pb", "Pb", "Pb", "Pb", "Pb", "Pb", "Pb", "Pb", "Pb", "Pb", "Pb", "Pb", "Pb", "Pb", "Pb", "Pb", "Pb", "Pb", "Pb", "Pb", "Pb", "Pb", "Pb", "Pb", "Pb", "Pb", "Pb", "Pb", "Pb", "Pb", "Pb", "Pb", "Pb", "Pb", "Pb", "Pb", "Pb"], "positions_A": [[8.977, 7.88, 20.684], [10.629, 9.314, 20.68], [10.62, 10.163, 18.571], [8.972, 11.641, 18.574], [8.97, 12.489, 20.664], [10.63, 13.919, 20.631], [10.625, 14.736, 18.519], [8.979, 16.221, 18.523], [8.977, 17.032, 20.641], [10.634, 18.463, 20.666], [10.632, 19.315, 18.579], [8.986, 20.794, 18.574], [12.269, 7.858, 20.68], [13.906, 9.318, 20.677], [13.913, 10.159, 18.566], [12.268, 11.639, 18.537], [12.27, 12.457, 20.641], [13.906, 13.923, 20.63], [13.908, 14.736, 18.517], [12.266, 16.222, 18.48], [12.269, 16.996, 20.623], [13.9, 18.466, 20.664], [13.902, 19.313, 18.574], [12.267, 20.798, 18.565], [15.559, 7.883, 20.687], [17.199, 9.339, 20.67], [17.197, 10.156, 18.557], [15.56, 11.638, 18.578], [15.564, 12.492, 20.666], [17.198, 13.958, 20.609], [17.196, 14.737, 18.472], [15.554, 16.222, 18.527], [15.56, 17.037, 20.642], [17.2, 18.497, 20.638], [17.198, 19.316, 18.537], [15.549, 20.791, 18.578], [4.873, 0.004, 15.713], [0.05, 0.006, 15.706], [4.978, 3.428, 15.707], [-0.056, 3.431, 15.717], [4.95, 6.909, 15.575], [-0.022, 6.904, 15.575], [4.911, 10.292, 15.569], [0.022, 10.286, 15.574], [7.395, 12.04, 14.068], [2.465, 12.04, 14.068], [7.395, 1.72, 14.068], [2.465, 1.72, 14.068], [7.395, 5.16, 14.068], [2.465, 5.16, 14.068], [7.395, 8.6, 14.068], [2.465, 8.6, 14.068], [0.0, 10.32, 12.1], [4.93, 10.32, 12.1], [0.0, 0.0, 12.1], [4.93, 0.0, 12.1], [0.0, 3.44, 12.1], [4.93, 3.44, 12.1], [0.0, 6.88, 12.1], [4.93, 6.88, 12.1], [2.465, 8.6, 10.459], [7.395, 8.6, 10.459], [2.465, 12.04, 10.459], [7.395, 12.04, 10.459], [2.465, 1.72, 10.459], [7.395, 1.72, 10.459], [2.465, 5.16, 10.459], [7.395, 5.16, 10.459], [4.93, 6.88, 8.504], [0.0, 6.88, 8.504], [4.93, 10.32, 8.504], [0.0, 10.32, 8.504], [4.93, 0.0, 8.504], [0.0, 0.0, 8.504], [4.93, 3.44, 8.504], [0.0, 3.44, 8.504], [7.395, 5.16, 7.0], [2.465, 5.16, 7.0], [7.395, 8.6, 7.0], [2.465, 8.6, 7.0], [7.395, 12.04, 7.0], [2.465, 12.04, 7.0], [7.395, 1.72, 7.0], [2.465, 1.72, 7.0]]}, "structure_after_dft": {"cell_A": [[9.86, 0.0, 0.0], [0.0, 13.76, 0.0], [0.0, 0.0, 27.687]], "symbols": ["P", "P", "P", "P", "P", "P", "P", "P", "P", "P", "P", "P", "P", "P", "P", "P", "P", "P", "P", "P", "P", "P", "P", "P", "P", "P", "P", "P", "P", "P", "P", "P", "P", "P", "P", "P", "Pb", "Pb", "Pb", "Pb", "Pb", "Pb", "Pb", "Pb", "Pb", "Pb", "Pb", "Pb", "Pb", "Pb", "Pb", "Pb", "Pb", "Pb", "Pb", "Pb", "Pb", "Pb", "Pb", "Pb", "Pb", "Pb", "Pb", "Pb", "Pb", "Pb", "Pb", "Pb", "Pb", "Pb", "Pb", "Pb", "Pb", "Pb", "Pb", "Pb", "Pb", "Pb", "Pb", "Pb", "Pb", "Pb", "Pb", "Pb"], "positions_A": [[8.983, 7.882, 20.748], [10.637, 9.327, 20.751], [10.628, 10.139, 18.607], [8.983, 11.621, 18.592], [8.981, 12.466, 20.704], [10.638, 13.917, 20.677], [10.636, 14.749, 18.555], [8.984, 16.223, 18.552], [8.983, 17.051, 20.675], [10.639, 18.502, 20.708], [10.637, 19.35, 18.596], [8.993, 20.832, 18.605], [12.275, 7.855, 20.705], [13.913, 9.329, 20.749], [13.924, 10.138, 18.605], [12.276, 11.625, 18.543], [12.276, 12.442, 20.656], [13.913, 13.918, 20.674], [13.914, 14.746, 18.551], [12.275, 16.245, 18.501], [12.276, 17.027, 20.643], [13.911, 18.504, 20.704], [13.912, 19.349, 18.592], [12.275, 20.846, 18.565], [15.567, 7.883, 20.751], [17.205, 9.355, 20.704], [17.205, 10.123, 18.564], [15.567, 11.62, 18.596], [15.57, 12.468, 20.707], [17.206, 13.943, 20.644], [17.205, 14.724, 18.502], [15.566, 16.221, 18.556], [15.567, 17.052, 20.677], [17.206, 18.527, 20.658], [17.205, 19.345, 18.544], [15.557, 20.83, 18.607], [4.914, 0.004, 15.575], [0.016, -0.0, 15.579], [4.946, 3.442, 15.579], [-0.017, 3.438, 15.577], [4.942, 6.941, 15.561], [-0.012, 6.935, 15.561], [4.918, 10.266, 15.561], [0.013, 10.259, 15.56], [7.395, 12.04, 14.01], [2.465, 12.04, 14.01], [7.395, 1.72, 14.01], [2.465, 1.72, 14.01], [7.395, 5.16, 14.01], [2.465, 5.16, 14.01], [7.395, 8.6, 14.01], [2.465, 8.6, 14.01], [0.0, 10.32, 12.041], [4.93, 10.32, 12.041], [0.0, 0.0, 12.041], [4.93, 0.0, 12.041], [0.0, 3.44, 12.041], [4.93, 3.44, 12.041], [0.0, 6.88, 12.041], [4.93, 6.88, 12.041], [2.465, 8.6, 10.446], [7.395, 8.6, 10.446], [2.465, 12.04, 10.446], [7.395, 12.04, 10.446], [2.465, 1.72, 10.446], [7.395, 1.72, 10.446], [2.465, 5.16, 10.446], [7.395, 5.16, 10.446], [4.93, 6.88, 8.537], [0.0, 6.88, 8.537], [4.93, 10.32, 8.537], [0.0, 10.32, 8.537], [4.93, 0.0, 8.537], [0.0, 0.0, 8.537], [4.93, 3.44, 8.537], [0.0, 3.44, 8.537], [7.395, 5.16, 7.061], [2.465, 5.16, 7.061], [7.395, 8.6, 7.061], [2.465, 8.6, 7.061], [7.395, 12.04, 7.061], [2.465, 12.04, 7.061], [7.395, 1.72, 7.061], [2.465, 1.72, 7.061]]}}], "run_times": ["starting structure from the learned potential PET-MAD, 2 runs (76 to 84 atoms): 33 to 39 s each on 16 vCPUs (Intel Xeon).", "r²SCAN+rVV10 relaxation in our DFT code, 2 runs (76 to 84 atoms): 440 to 525 s each on 16 vCPUs (AMD EPYC).", "r²SCAN+rVV10 single point in our DFT code, 2 runs (76 to 84 atoms): 81 to 215 s each on 60 vCPUs (AMD EPYC, Intel Xeon).", "r²SCAN+rVV10 single points on the whole and its two parts in our DFT code (76 atoms): 273 s on 16 vCPUs (Intel Xeon).", "r²SCAN+rVV10 single points on the whole and its two parts in our DFT code (84 atoms): 143 s on 16 vCPUs (AMD EPYC).", "single point in r²SCAN+rVV10, in our DFT code, 2 runs (40 to 48 atoms): 49 to 70 s each on 16 vCPUs (AMD EPYC)."]}